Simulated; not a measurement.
{"formula": "SrAgGa2Al", "space_group": "I-4m2", "property": "plasma frequency and Fermi velocity", "method": {"name": "r²SCAN", "program": "The DFT code and BoltzTraP2 26.3.1", "known_error": "In our tests on 28 metals, its plasma frequencies missed the measured ones by 13% in the median and were mostly too high, most of all in the magnets Fe and FeSn, at 1.7 and 2.6 times the measured."}, "notes": ["BoltzTraP2 interpolated the bands from 180 irreducible k-points. The sums over the Fermi surface are at 300 K, without spin–orbit coupling. The plasma frequency is Drude's, unscreened. All electrons are taken to have one mean free path λ, which isn't calculated. Correlations that make electrons heavier are left out."], "structure": {"cell": {"a": 4.358, "c": 11.133}, "sites": [["Sr", "2a", 0, 0, 0], ["Ag", "2c", 0, 0.5, 0.25], ["Ga", "4e", 0, 0, 0.3858], ["Al", "2d", 0, 0.5, 0.75]], "relaxed_in": "r²SCAN", "starting_structure": "a calculated one from the Open Quantum Materials Database"}, "values": {"plasma_frequency_eV": 5.31, "rms_fermi_velocity_1e5_m_per_s": 8.51, "resistivity_times_mean_free_path_1e-16_ohm_m2": 15.1, "lowest_plasma_frequency_eV": 5.12, "highest_plasma_frequency_eV": 5.67, "resistivity_times_mean_free_path_along_best_axis_1e-16_ohm_m2": 13.5, "resistivity_times_mean_free_path_along_worst_axis_1e-16_ohm_m2": 16.1}, "ground_state": {"method": "r²SCAN", "program": "dft", "energy_above_hull_meV_per_atom": 0, "magnetic_order": "none"}, "notes_on_the_results": {"notes": ["The plasma frequency is 5.12 eV in the ab plane and 5.67 along c, with a root mean square of 5.31. On their own k-mesh, these sums have 0.32 states per eV and atom at the Fermi level.", "The resistivity times λ is 16.1 × 10⁻¹⁶ Ω m² in the ab plane and 13.5 along c, with a harmonic mean of 15.1."]}, "run_times": {"this_property": ["r²SCAN single point with band energies, 3 runs (5 atoms, 400 k-points): from 14 s (bands at 89 k-points) to 31 s (bands at 320 k-points) on 4 vCPUs (AMD EPYC), summing to 63 s.", "BoltzTraP2, band interpolation and Boltzmann transport, 2 runs (5 atoms, 3 bands): 10 s (180 irreducible k-points) and 11 s (89 irreducible k-points) on 4 vCPUs (AMD EPYC).", "Together these used 5.6 vCPU-minutes."]}}